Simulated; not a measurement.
{"material": "Au₅Sn on Ge(111)", "family": "metallic compounds on silicon and germanium", "design": {"semiconductor": "Ge", "face": "(111)", "contact": "Au5Sn"}, "name": "Au₅Sn on Ge(111)", "semiconductor": "Ge", "semiconductor_face": "(111)", "contact": "Au5Sn", "contact_structure": "relaxed from COD 1510571", "contact_space_group": "R32", "spin": "none, so any magnetic order is left out", "terminating_element": null, "segregated_element": null, "method": "Periodic cells of alternating semiconductor and contact, each with two interfaces and its own orientation of the contact, which takes the strain. The learned potential PET-MAD chose each cell's endings and arrangement. Our DFT code then relaxed all but the semiconductor's middle in r²SCAN (PAW, 480 eV). A barrier joins r²SCAN's Fermi level to the bulk's HSE06 band edges through the electrostatic potential in that middle, with spin–orbit coupling in the valence edge. It and the interface energy are means of the cell's two interfaces. The interface energy is against the bulk semiconductor and the strained contact, whose strain energy is the learned potential's, at the chemical potentials given, which are in the middle of any range that is left free, and against the pure element for any added atoms. That with no reservoir has each cell at the potentials that favour it least, of those that the two crystals allow. A relaxation has settled once its forces are under 0.12 eV/Å and the next step promises under 0.03 eV, or once they are under 0.35 eV/Å and two steps have gained under 0.03 eV.", "check_against_measurements": {"summary": "This method failed its comparison with measurements on such contacts. Against published barriers of 12 compound contacts on Si and Ge, half of them sputtered nitrides and most with one reading, it was 0.30 eV off (root mean square). The difference between two contacts was 0.36 eV off, which is worse than the 0.26 eV of predicting none, and had the right sign in only 7 of 18 pairs that differ by 0.2 eV or more. Three of the nitrides, including the worst miss, had an amorphous layer at the interface, which the calculation lacks, but it fails without them too. SiGe and interface energies are unchecked. So these values are this method's, and aren't known to be a real contact's.", "properties": {}}, "known_limit": "In the comparison with measurements, six of the seven contacts on Ge whose electron barriers were calculated under 0.35 eV measure 0.49 to 0.60 eV. So a low calculated electron barrier on Ge, or a high one for holes, is probably not a real contact's.", "notes": ["every interface is clean and at 0 K; the search lets the outer 3 to 4 Å of each crystal mix, which for a reactive metal can take up most or all of the contact, as that may be only 11 Å thick", "the search is short and can miss the lowest arrangement, and the barriers have no image lowering or band bending", "the k-mesh is shifted to leave out the zone's centre, so states at a band's very edge aren't sampled; a negative barrier means that the Fermi level lies in the band, and its size is rough", "VASP supplied the band edges' small steps from the k-mesh to the true extrema, and the spin–orbit shift"], "caution": "Some of these results are doubtful; see the notes after them.", "electron_barrier_eV": 0.69, "hole_barrier_eV": -0.03, "hse06_band_gap_eV": 0.65, "interface_energy_J_per_m2": 0.25, "interface_energy_with_no_reservoir_J_per_m2": 0.29, "values_are": "means over the cells", "cells_without_a_result": 0, "barrier_standard_error_eV": 0.1, "barrier_standard_error_is": "from the 0.14 eV by which such a contact's cells usually scatter", "chemical_potentials_against_the_elements_eV": {"Ge": 0.0, "Au": -0.02, "Sn": -0.09}, "cells": [{"contact_face": "(0001)", "contact_strains_percent": [3.6, 3.6], "area_angstrom2": 97.6, "formula": "Au66Ge112Sn19", "electron_barrier_eV": 0.67, "hole_barrier_eV": -0.02, "interface_energy_J_per_m2": 0.26, "k_mesh": [4, 4, 1], "largest_force_eV_per_angstrom": 0.057, "relaxation_settled": true, "thickest_mixed_layer_angstrom": 0.0, "contact_atoms": 85, "contact_atoms_over_3.6_angstrom_from_the_semiconductors": 67, "structure_from_the_learned_potential": {"lattice_angstrom": [[-2.007, 10.427, 0.0], [-8.027, -6.951, 0.0], [-1.6, -7.211, 44.051]], "species": ["Au", "Au", "Au", "Au", "Au", "Au", "Au", "Au", "Sn", "Au", "Au", "Au", "Au", "Sn", "Sn", "Sn", "Sn", "Au", "Au", "Au", "Au", "Au", "Au", "Au", "Ge", "Ge", "Ge", "Ge", "Ge", "Ge", "Ge", "Ge", "Ge", "Ge", "Ge", "Ge", "Ge", "Ge", "Ge", "Ge", "Ge", "Ge", "Ge", "Ge", "Ge", "Ge", "Ge", "Ge", "Ge", "Ge", "Ge", "Ge", "Ge", "Ge", "Ge", "Ge", "Ge", "Ge", "Ge", "Ge", "Ge", "Ge", "Ge", "Ge", "Ge", "Ge", "Ge", "Ge", "Ge", "Ge", "Ge", "Ge", "Ge", "Ge", "Ge", "Ge", "Ge", "Ge", "Ge", "Ge", "Ge", "Ge", "Ge", "Ge", "Ge", "Ge", "Ge", "Ge", "Ge", "Ge", "Ge", "Ge", "Ge", "Ge", "Ge", "Ge", "Ge", "Ge", "Ge", "Ge", "Ge", "Ge", "Ge", "Ge", "Ge", "Ge", "Ge", "Ge", "Ge", "Ge", "Ge", "Ge", "Ge", "Ge", "Ge", "Ge", "Ge", "Ge", "Ge", "Ge", "Ge", "Ge", "Ge", "Ge", "Ge", "Ge", "Ge", "Ge", "Ge", "Ge", "Ge", "Ge", "Ge", "Ge", "Ge", "Ge", "Au", "Au", "Au", "Au", "Au", "Au", "Au", "Sn", "Sn", "Sn", "Sn", "Sn", "Sn", "Au", "Au", "Au", "Au", "Au", "Au", "Au", "Au", "Au", "Au", "Au", "Au", "Au", "Au", "Au", "Au", "Sn", "Sn", "Sn", "Sn", "Au", "Au", "Au", "Au", "Au", "Au", "Au", "Au", "Au", "Au", "Au", "Au", "Au", "Au", "Au", "Au", "Au", "Au", "Au", "Au", "Sn", "Sn", "Sn", "Sn", "Au", "Au", "Au", "Au"], "cartesian_positions_angstrom": [[-3.355, 1.21, -17.254], [-0.331, 1.668, -17.266], [-1.426, -1.005, -17.109], [-8.664, 2.842, -17.188], [-6.583, 5.054, -17.456], [-3.807, 4.032, -17.298], [-5.535, -0.649, -17.121], [-3.007, 6.709, -17.144], [-8.214, 0.11, -16.874], [-6.411, -3.306, -16.644], [-3.613, -2.732, -16.79], [-1.072, 4.329, -16.727], [-5.936, 2.345, -16.775], [-7.928, 4.568, -15.045], [-1.823, 0.797, -14.942], [-3.705, 5.322, -14.799], [-5.631, 0.489, -14.593], [-4.281, 8.631, -14.424], [-3.904, 2.605, -14.528], [-8.056, 1.87, -14.472], [-8.078, -4.186, -14.396], [-6.124, 6.515, -14.306], [-9.128, -0.932, -14.372], [-6.36, -2.045, -14.173], [-2.027, -1.22, -12.014], [-8.043, 2.266, -12.011], [-3.984, 2.384, -12.016], [-8.021, -4.593, -11.933], [-1.938, 5.811, -11.984], [-6.031, 5.848, -11.896], [-6.052, -1.185, -11.831], [-0.017, -0.011, -11.189], [-3.994, 0.024, -11.158], [-6.043, 3.478, -11.172], [-3.97, 6.933, -11.072], [-1.99, 3.512, -11.084], [-8.031, 0.02, -11.003], [-6.026, -3.491, -10.971], [-2.01, 10.423, -8.69], [-3.999, 0.006, -8.668], [-6.021, 3.478, -8.677], [-3.992, 6.943, -8.611], [-2.009, 3.479, -8.621], [-8.016, 0.009, -8.564], [-6.016, -3.487, -8.539], [-5.996, 1.17, -7.793], [-1.997, 1.155, -7.801], [-8.031, 4.607, -7.79], [-2.003, 8.125, -7.781], [-3.994, -2.309, -7.788], [-4.02, 4.627, -7.788], [-8.033, -2.317, -7.768], [-8.027, -2.317, -5.325], [-2.007, 8.11, -5.325], [-6.02, 1.158, -5.325], [-8.027, 4.634, -5.325], [-2.007, 1.158, -5.325], [-4.013, 4.634, -5.325], [-4.013, -2.317, -5.325], [-6.02, -1.158, -4.506], [-8.027, 2.317, -4.506], [-4.013, 2.317, -4.506], [-6.02, 5.793, -4.506], [-8.027, -4.634, -4.506], [-2.007, 5.793, -4.506], [-2.007, -1.158, -4.506], [-6.02, -1.158, -2.048], [-8.027, 2.317, -2.048], [-4.013, 2.317, -2.048], [-6.02, 5.793, -2.048], [-8.027, -4.634, -2.048], [-2.007, 5.793, -2.048], [-2.007, -1.158, -2.048], [-4.013, 0.0, -1.229], [-6.02, 3.476, -1.229], [-2.007, 3.476, -1.229], [-4.013, 6.951, -1.229], [-6.02, -3.476, -1.229], [-8.027, 0.0, -1.229], [-2.007, 10.427, -1.229], [-4.013, 0.0, 1.229], [-6.02, 3.476, 1.229], [-2.007, 3.476, 1.229], [-4.013, 6.951, 1.229], [-6.02, -3.476, 1.229], [-8.027, 0.0, 1.229], [0.0, 0.0, 1.229], [-2.007, 1.158, 2.048], [-4.013, 4.634, 2.048], [-8.027, -2.317, 2.048], [-2.007, 8.11, 2.048], [-4.013, -2.317, 2.048], [-6.02, 1.158, 2.048], [-8.027, 4.634, 2.048], [-2.007, 1.158, 4.506], [-4.013, 4.634, 4.506], [-8.027, -2.317, 4.506], [-2.007, 8.11, 4.506], [-4.013, -2.317, 4.506], [-6.02, 1.158, 4.506], [-8.027, 4.634, 4.506], [-8.027, -4.634, 5.325], [-2.007, 5.793, 5.325], [-6.02, -1.158, 5.325], [-8.027, 2.317, 5.325], [-2.007, -1.158, 5.325], [-4.013, 2.317, 5.325], [-6.02, 5.793, 5.325], [-8.056, 2.327, 7.765], [-6.01, 5.8, 7.773], [-4.004, 2.3, 7.782], [-6.011, -1.153, 7.794], [-2.026, 5.8, 7.795], [-8.037, -4.653, 7.801], [-2.012, -1.16, 7.809], [-6.028, 3.466, 8.517], [-8.033, 0.015, 8.571], [-6.018, -3.488, 8.595], [-2.011, 3.48, 8.634], [-4.005, -0.0, 8.685], [-2.021, 10.412, 8.694], [-4.03, 6.959, 8.681], [-6.043, 3.43, 10.935], [-8.015, 0.023, 11.017], [-6.014, -3.506, 11.048], [-2.009, 3.494, 11.107], [-4.0, 0.028, 11.18], [-2.015, 10.384, 11.197], [-4.068, 6.949, 11.178], [-7.973, 4.591, 11.913], [-6.04, 1.192, 11.943], [-7.983, -2.28, 11.841], [-4.105, 4.576, 11.88], [-1.973, 1.214, 12.062], [-1.999, 8.01, 12.029], [-4.102, -2.3, 12.034], [-7.611, -1.295, 14.154], [-6.193, 1.632, 14.383], [-7.56, 4.161, 14.354], [-4.777, 4.256, 14.271], [-1.646, 1.652, 14.527], [-4.833, -2.205, 14.457], [-1.93, 7.325, 14.473], [-7.056, -4.007, 14.943], [-2.088, 4.422, 14.868], [-3.935, 0.275, 15.261], [-1.922, 9.99, 15.161], [-4.567, 6.868, 15.211], [-7.65, -0.066, 16.6], [-7.078, 2.769, 16.781], [-4.82, -3.856, 16.938], [-1.689, 0.457, 17.243], [-5.241, -1.144, 17.504], [-2.184, 3.154, 17.341], [-4.893, 4.466, 17.041], [-1.622, 8.638, 17.581], [-2.445, 5.984, 17.317], [-7.587, -2.87, 17.466], [-6.918, -5.664, 17.533], [-4.61, 1.666, 17.55], [-2.547, -2.216, 17.652], [-4.011, 6.412, 19.752], [-7.887, 2.917, 19.575], [-2.979, 1.348, 19.813], [-7.093, -2.15, 20.081], [-2.087, 4.302, 19.905], [-6.037, 0.575, 19.802], [-1.044, -0.827, 19.83], [-4.942, -4.686, 19.622], [-8.174, -4.897, 19.903], [-3.938, -1.559, 20.02], [-9.027, 0.078, 19.833], [-4.994, 3.582, 19.747], [-8.573, -3.37, 22.296], [-4.479, 0.129, 22.233], [-9.35, 1.973, 22.019], [-5.072, 5.314, 22.138], [-1.563, 0.724, 22.273], [-5.24, -3.083, 21.975], [-2.21, 6.04, 22.322], [-6.406, 2.502, 22.042], [-8.426, 4.671, 21.944], [-4.184, 8.15, 22.133], [-7.403, -0.348, 22.262], [-3.461, 2.887, 22.273], [-2.18, 4.195, 24.536], [-6.11, 0.763, 24.565], [-0.884, -0.996, 24.501], [-4.999, -4.658, 24.28], [-7.995, -5.12, 24.485], [-3.981, -1.806, 24.42], [-8.947, 0.14, 24.732], [-5.13, 3.623, 24.489], [-8.047, 3.008, 24.377], [-3.946, 6.702, 24.62], [-6.776, -2.284, 24.232], [-3.173, 0.976, 24.689]]}, "structure_relaxed_in_r2scan": {"lattice_angstrom": [[-2.007, 10.427, 0.0], [-8.027, -6.951, 0.0], [-1.534, -7.24, 43.991]], "species": ["Au", "Au", "Au", "Au", "Au", "Au", "Au", "Au", "Sn", "Au", "Au", "Au", "Au", "Sn", "Sn", "Sn", "Sn", "Au", "Au", "Au", "Au", "Au", "Au", "Au", "Ge", "Ge", "Ge", "Ge", "Ge", "Ge", "Ge", "Ge", "Ge", "Ge", "Ge", "Ge", "Ge", "Ge", "Ge", "Ge", "Ge", "Ge", "Ge", "Ge", "Ge", "Ge", "Ge", "Ge", "Ge", "Ge", "Ge", "Ge", "Ge", "Ge", "Ge", "Ge", "Ge", "Ge", "Ge", "Ge", "Ge", "Ge", "Ge", "Ge", "Ge", "Ge", "Ge", "Ge", "Ge", "Ge", "Ge", "Ge", "Ge", "Ge", "Ge", "Ge", "Ge", "Ge", "Ge", "Ge", "Ge", "Ge", "Ge", "Ge", "Ge", "Ge", "Ge", "Ge", "Ge", "Ge", "Ge", "Ge", "Ge", "Ge", "Ge", "Ge", "Ge", "Ge", "Ge", "Ge", "Ge", "Ge", "Ge", "Ge", "Ge", "Ge", "Ge", "Ge", "Ge", "Ge", "Ge", "Ge", "Ge", "Ge", "Ge", "Ge", "Ge", "Ge", "Ge", "Ge", "Ge", "Ge", "Ge", "Ge", "Ge", "Ge", "Ge", "Ge", "Ge", "Ge", "Ge", "Ge", "Ge", "Ge", "Ge", "Ge", "Au", "Au", "Au", "Au", "Au", "Au", "Au", "Sn", "Sn", "Sn", "Sn", "Sn", "Sn", "Au", "Au", "Au", "Au", "Au", "Au", "Au", "Au", "Au", "Au", "Au", "Au", "Au", "Au", "Au", "Au", "Sn", "Sn", "Sn", "Sn", "Au", "Au", "Au", "Au", "Au", "Au", "Au", "Au", "Au", "Au", "Au", "Au", "Au", "Au", "Au", "Au", "Au", "Au", "Au", "Au", "Sn", "Sn", "Sn", "Sn", "Au", "Au", "Au", "Au"], "cartesian_positions_angstrom": [[-3.294, 1.182, -17.255], [-0.302, 1.66, -17.174], [-1.48, -1.052, -17.077], [-8.686, 2.83, -17.101], [-6.573, 4.972, -17.337], [-3.788, 3.96, -17.211], [-5.538, -0.61, -16.968], [-3.045, 6.634, -17.162], [-8.253, 0.112, -16.826], [-6.386, -3.288, -16.571], [-3.631, -2.789, -16.731], [-1.064, 4.328, -16.647], [-5.906, 2.247, -16.844], [-7.991, 4.568, -14.947], [-1.878, 0.816, -14.896], [-3.696, 5.318, -14.765], [-5.816, 0.617, -14.458], [-4.248, 8.63, -14.396], [-3.947, 2.609, -14.458], [-8.279, 1.896, -14.4], [-8.101, -4.151, -14.366], [-6.122, 6.492, -14.259], [-9.119, -0.948, -14.293], [-6.296, -2.0, -14.119], [-2.015, -1.213, -11.986], [-8.054, 2.282, -11.942], [-3.981, 2.354, -11.96], [-8.018, -4.584, -11.92], [-1.934, 5.807, -11.914], [-6.034, 5.831, -11.863], [-6.02, -1.189, -11.782], [-0.022, 0.009, -11.16], [-3.974, 0.007, -11.123], [-6.028, 3.467, -11.156], [-3.973, 6.927, -11.073], [-1.989, 3.498, -11.071], [-8.004, 0.013, -10.995], [-6.024, -3.504, -10.963], [-2.019, 10.432, -8.665], [-4.001, 0.007, -8.639], [-6.026, 3.478, -8.66], [-3.992, 6.944, -8.607], [-2.015, 3.486, -8.606], [-8.023, 0.01, -8.553], [-6.019, -3.487, -8.528], [-6.0, 1.166, -7.795], [-2.0, 1.161, -7.797], [-8.033, 4.606, -7.789], [-2.006, 8.126, -7.783], [-3.993, -2.313, -7.792], [-4.024, 4.629, -7.792], [-8.034, -2.317, -7.771], [-8.027, -2.317, -5.325], [-2.007, 8.11, -5.325], [-6.02, 1.158, -5.325], [-8.027, 4.634, -5.325], [-2.007, 1.158, -5.325], [-4.013, 4.634, -5.325], [-4.013, -2.317, -5.325], [-6.02, -1.158, -4.506], [-8.027, 2.317, -4.506], [-4.013, 2.317, -4.506], [-6.02, 5.793, -4.506], [-8.027, -4.634, -4.506], [-2.007, 5.793, -4.506], [-2.007, -1.158, -4.506], [-6.02, -1.158, -2.048], [-8.027, 2.317, -2.048], [-4.013, 2.317, -2.048], [-6.02, 5.793, -2.048], [-8.027, -4.634, -2.048], [-2.007, 5.793, -2.048], [-2.007, -1.158, -2.048], [-4.013, 0.0, -1.229], [-6.02, 3.476, -1.229], [-2.007, 3.476, -1.229], [-4.013, 6.951, -1.229], [-6.02, -3.476, -1.229], [-8.027, 0.0, -1.229], [-2.007, 10.427, -1.229], [-4.013, 0.0, 1.229], [-6.02, 3.476, 1.229], [-2.007, 3.476, 1.229], [-4.013, 6.951, 1.229], [-6.02, -3.476, 1.229], [-8.027, 0.0, 1.229], [0.0, 0.0, 1.229], [-2.007, 1.158, 2.048], [-4.013, 4.634, 2.048], [-8.027, -2.317, 2.048], [-2.007, 8.11, 2.048], [-4.013, -2.317, 2.048], [-6.02, 1.158, 2.048], [-8.027, 4.634, 2.048], [-2.007, 1.158, 4.506], [-4.013, 4.634, 4.506], [-8.027, -2.317, 4.506], [-2.007, 8.11, 4.506], [-4.013, -2.317, 4.506], [-6.02, 1.158, 4.506], [-8.027, 4.634, 4.506], [-8.027, -4.634, 5.325], [-2.007, 5.793, 5.325], [-6.02, -1.158, 5.325], [-8.027, 2.317, 5.325], [-2.007, -1.158, 5.325], [-4.013, 2.317, 5.325], [-6.02, 5.793, 5.325], [-8.042, 2.321, 7.77], [-6.002, 5.794, 7.775], [-3.994, 2.304, 7.781], [-5.997, -1.164, 7.8], [-2.013, 5.8, 7.799], [-8.027, -4.656, 7.8], [-2.002, -1.161, 7.808], [-6.014, 3.459, 8.517], [-8.011, 0.004, 8.571], [-6.008, -3.501, 8.586], [-1.994, 3.479, 8.612], [-3.991, 0.001, 8.661], [-2.004, 10.406, 8.676], [-4.018, 6.955, 8.659], [-6.005, 3.437, 10.94], [-7.982, 0.034, 11.031], [-5.973, -3.503, 11.045], [-1.98, 3.484, 11.084], [-3.965, 0.035, 11.153], [-1.98, 10.398, 11.179], [-4.033, 6.968, 11.156], [-7.938, 4.602, 11.886], [-5.988, 1.188, 11.92], [-7.955, -2.295, 11.785], [-4.049, 4.596, 11.824], [-1.941, 1.203, 12.02], [-1.97, 8.032, 11.996], [-4.054, -2.284, 11.981], [-7.617, -1.385, 14.123], [-6.228, 1.567, 14.351], [-7.557, 4.145, 14.308], [-4.786, 4.204, 14.178], [-1.665, 1.532, 14.5], [-4.847, -2.264, 14.376], [-1.944, 7.274, 14.41], [-7.067, -4.077, 14.995], [-2.098, 4.355, 14.709], [-3.989, 0.234, 15.268], [-1.89, 9.923, 15.163], [-4.598, 6.813, 15.16], [-7.793, -0.122, 16.576], [-7.161, 2.698, 16.711], [-4.83, -3.789, 16.911], [-1.675, 0.522, 17.196], [-5.315, -1.099, 17.533], [-2.251, 3.236, 17.23], [-4.983, 4.454, 16.951], [-1.702, 8.683, 17.664], [-2.56, 6.047, 17.145], [-7.599, -2.889, 17.472], [-6.882, -5.656, 17.561], [-4.652, 1.699, 17.51], [-2.588, -2.191, 17.605], [-3.97, 6.44, 19.713], [-7.828, 2.882, 19.515], [-2.991, 1.404, 19.755], [-7.12, -2.137, 20.117], [-2.056, 4.336, 19.802], [-6.031, 0.561, 19.806], [-1.123, -0.734, 19.832], [-4.83, -4.702, 19.557], [-8.179, -4.856, 19.914], [-3.897, -1.523, 20.02], [-9.075, 0.099, 19.854], [-4.956, 3.604, 19.716], [-8.726, -3.385, 22.271], [-4.582, 0.124, 22.225], [-9.406, 2.116, 21.948], [-4.947, 5.314, 22.134], [-1.678, 0.717, 22.317], [-5.181, -3.109, 21.901], [-2.163, 6.064, 22.385], [-6.43, 2.535, 22.033], [-8.328, 4.713, 21.855], [-4.118, 8.164, 22.14], [-7.463, -0.246, 22.239], [-3.522, 2.849, 22.247], [-2.179, 4.189, 24.581], [-6.178, 0.73, 24.56], [-0.879, -0.969, 24.526], [-4.967, -4.657, 24.247], [-7.882, -5.086, 24.36], [-4.025, -1.866, 24.292], [-8.93, 0.172, 24.779], [-5.08, 3.603, 24.485], [-8.07, 3.022, 24.36], [-3.96, 6.721, 24.638], [-6.83, -2.269, 24.151], [-3.244, 0.946, 24.716]]}}, {"contact_face": "(0001)", "contact_strains_percent": [3.6, 3.6], "area_angstrom2": 97.6, "formula": "Au67Ge112Sn18", "electron_barrier_eV": 0.7, "hole_barrier_eV": -0.05, "interface_energy_J_per_m2": 0.24, "k_mesh": [4, 4, 1], "largest_force_eV_per_angstrom": 0.041, "relaxation_settled": true, "thickest_mixed_layer_angstrom": 0.0, "contact_atoms": 85, "contact_atoms_over_3.6_angstrom_from_the_semiconductors": 68, "structure_from_the_learned_potential": {"lattice_angstrom": [[-2.007, 10.427, 0.0], [-8.027, -6.951, 0.0], [-1.434, -6.478, 43.809]], "species": ["Au", "Au", "Au", "Au", "Sn", "Au", "Au", "Au", "Au", "Au", "Au", "Au", "Au", "Sn", "Sn", "Sn", "Sn", "Au", "Au", "Au", "Au", "Au", "Au", "Au", "Au", "Ge", "Ge", "Ge", "Ge", "Ge", "Ge", "Ge", "Ge", "Ge", "Ge", "Ge", "Ge", "Ge", "Ge", "Ge", "Ge", "Ge", "Ge", "Ge", "Ge", "Ge", "Ge", "Ge", "Ge", "Ge", "Ge", "Ge", "Ge", "Ge", "Ge", "Ge", "Ge", "Ge", "Ge", "Ge", "Ge", "Ge", "Ge", "Ge", "Ge", "Ge", "Ge", "Ge", "Ge", "Ge", "Ge", "Ge", "Ge", "Ge", "Ge", "Ge", "Ge", "Ge", "Ge", "Ge", "Ge", "Ge", "Ge", "Ge", "Ge", "Ge", "Ge", "Ge", "Ge", "Ge", "Ge", "Ge", "Ge", "Ge", "Ge", "Ge", "Ge", "Ge", "Ge", "Ge", "Ge", "Ge", "Ge", "Ge", "Ge", "Ge", "Ge", "Ge", "Ge", "Ge", "Ge", "Ge", "Ge", "Ge", "Ge", "Ge", "Ge", "Ge", "Ge", "Ge", "Ge", "Ge", "Ge", "Ge", "Ge", "Ge", "Ge", "Ge", "Ge", "Ge", "Ge", "Ge", "Ge", "Ge", "Ge", "Ge", "Ge", "Au", "Au", "Sn", "Au", "Au", "Au", "Au", "Sn", "Sn", "Au", "Sn", "Au", "Au", "Au", "Au", "Au", "Au", "Au", "Au", "Sn", "Au", "Au", "Au", "Au", "Au", "Au", "Au", "Au", "Sn", "Sn", "Sn", "Sn", "Au", "Au", "Au", "Au", "Au", "Au", "Au", "Au", "Au", "Au", "Au", "Au", "Au", "Au", "Au", "Au", "Au", "Au", "Au", "Au", "Sn", "Sn", "Sn", "Sn", "Au", "Au", "Au", "Au"], "cartesian_positions_angstrom": [[-2.979, 8.93, -17.512], [-3.137, 0.389, -17.362], [-8.251, 2.674, -17.326], [-8.153, -5.656, -17.329], [-5.649, -0.926, -17.217], [-8.406, -0.105, -17.084], [-8.682, -2.897, -17.094], [-3.231, 6.05, -17.019], [-5.848, 4.724, -16.978], [-6.033, -3.812, -16.896], [-3.37, 3.269, -17.004], [-5.716, 1.814, -16.575], [-3.45, -2.689, -16.65], [-7.931, 4.264, -15.043], [-2.001, 1.54, -15.111], [-2.522, 8.034, -14.948], [-8.063, -1.371, -14.618], [-7.706, -4.155, -14.464], [-7.876, 1.571, -14.481], [-2.806, -1.013, -14.406], [-5.665, 5.669, -14.37], [-2.844, 5.375, -14.3], [-5.342, -2.43, -14.382], [-4.255, 2.932, -14.312], [-5.349, 0.319, -14.202], [-7.997, 2.256, -12.033], [-7.993, -4.575, -11.998], [-5.924, -1.136, -12.003], [-2.045, -1.136, -11.99], [-2.068, 5.732, -11.91], [-5.977, 5.788, -11.919], [-4.032, 2.373, -11.889], [-10.011, 3.483, -11.221], [-8.017, -0.053, -11.153], [-5.977, -3.461, -11.106], [-6.052, 3.474, -11.064], [-1.988, 3.447, -11.037], [-3.988, 0.045, -11.042], [-4.015, 6.986, -11.052], [-10.023, 3.47, -8.71], [-8.022, -0.016, -8.661], [-6.008, -3.467, -8.632], [-6.04, 3.471, -8.606], [-1.992, 3.468, -8.587], [-4.005, 6.965, -8.598], [-4.004, 0.01, -8.588], [-1.988, 8.118, -7.8], [-8.043, 4.64, -7.796], [-1.98, 1.146, -7.786], [-6.028, 1.151, -7.784], [-4.017, 4.633, -7.788], [-8.012, -2.316, -7.782], [-4.011, -2.311, -7.776], [-8.027, -2.317, -5.325], [-2.007, 8.11, -5.325], [-6.02, 1.158, -5.325], [-8.027, 4.634, -5.325], [-2.007, 1.158, -5.325], [-4.013, 4.634, -5.325], [-4.013, -2.317, -5.325], [-6.02, -1.158, -4.506], [-8.027, 2.317, -4.506], [-4.013, 2.317, -4.506], [-6.02, 5.793, -4.506], [-8.027, -4.634, -4.506], [-2.007, 5.793, -4.506], [-2.007, -1.158, -4.506], [-6.02, -1.158, -2.048], [-8.027, 2.317, -2.048], [-4.013, 2.317, -2.048], [-6.02, 5.793, -2.048], [-8.027, -4.634, -2.048], [-2.007, 5.793, -2.048], [-2.007, -1.158, -2.048], [-4.013, 0.0, -1.229], [-6.02, 3.476, -1.229], [-2.007, 3.476, -1.229], [-4.013, 6.951, -1.229], [-6.02, -3.476, -1.229], [-8.027, 0.0, -1.229], [-2.007, 10.427, -1.229], [-4.013, 0.0, 1.229], [-6.02, 3.476, 1.229], [-2.007, 3.476, 1.229], [-4.013, 6.951, 1.229], [-6.02, -3.476, 1.229], [-8.027, 0.0, 1.229], [0.0, 0.0, 1.229], [-2.007, 1.158, 2.048], [-4.013, 4.634, 2.048], [-8.027, -2.317, 2.048], [-2.007, 8.11, 2.048], [-4.013, -2.317, 2.048], [-6.02, 1.158, 2.048], [-8.027, 4.634, 2.048], [-2.007, 1.158, 4.506], [-4.013, 4.634, 4.506], [-8.027, -2.317, 4.506], [-2.007, 8.11, 4.506], [-4.013, -2.317, 4.506], [-6.02, 1.158, 4.506], [-8.027, 4.634, 4.506], [-8.027, -4.634, 5.325], [-2.007, 5.793, 5.325], [-6.02, -1.158, 5.325], [-8.027, 2.317, 5.325], [-2.007, -1.158, 5.325], [-4.013, 2.317, 5.325], [-6.02, 5.793, 5.325], [-6.035, -1.168, 7.772], [-4.002, 2.327, 7.784], [-8.038, -4.633, 7.781], [-2.006, -1.185, 7.784], [-8.045, 2.334, 7.792], [-2.026, 5.788, 7.789], [-6.006, 5.793, 7.801], [-4.013, -0.007, 8.551], [-8.046, -0.0, 8.581], [-6.024, -3.486, 8.605], [-6.018, 3.472, 8.626], [-0.034, 0.01, 8.634], [-2.0, 3.484, 8.654], [-4.007, 6.944, 8.711], [-4.016, 0.011, 10.981], [-8.049, -0.022, 11.028], [-6.014, -3.479, 11.058], [-6.025, 3.478, 11.096], [-0.068, 0.031, 11.107], [-1.988, 3.493, 11.135], [-3.986, 6.953, 11.228], [-6.04, 1.127, 11.795], [-8.058, 4.627, 11.893], [-4.042, -2.278, 11.912], [-7.974, -2.308, 11.983], [-1.931, 8.163, 11.985], [-2.1, 1.189, 11.996], [-4.015, 4.584, 12.034], [-8.24, 4.246, 14.3], [-7.398, -2.035, 14.394], [-5.767, 0.395, 14.369], [-2.895, 1.333, 14.373], [-4.449, -2.077, 14.369], [-9.409, 1.626, 14.391], [-3.924, 4.005, 14.484], [-5.983, 5.718, 14.869], [-1.89, 5.925, 14.982], [-8.474, -4.519, 15.022], [-1.959, -1.15, 15.189], [-7.624, 0.309, 16.593], [-5.56, 2.307, 16.281], [-8.375, 2.973, 16.72], [-5.831, -1.886, 16.838], [-2.81, 2.766, 16.849], [-8.636, -2.352, 17.134], [-0.96, 0.597, 17.191], [-5.276, 7.572, 17.166], [-6.684, -4.572, 17.106], [-3.458, 5.376, 17.3], [-3.842, 0.104, 17.072], [-2.373, 8.03, 17.223], [-6.172, 4.694, 17.456], [-2.587, 9.71, 19.606], [-6.771, 6.486, 19.504], [-1.806, 4.606, 19.604], [-5.74, 1.024, 19.13], [-3.689, 7.014, 19.642], [-7.677, 3.223, 19.522], [-2.764, 1.576, 19.489], [-6.745, -1.686, 19.506], [-4.667, 3.729, 19.625], [-8.62, 0.46, 19.416], [-3.697, -1.19, 19.572], [-7.954, -4.681, 19.539], [-6.556, 4.633, 21.7], [-2.032, 8.145, 21.905], [-5.247, -0.655, 21.909], [-1.454, 2.883, 21.936], [-3.443, 5.174, 21.818], [-7.08, 1.521, 21.77], [-2.271, -0.123, 21.887], [-6.505, -3.505, 21.751], [-4.311, 2.14, 21.986], [-8.427, -1.226, 21.865], [-5.499, 7.457, 21.871], [-9.461, 4.133, 21.892], [-3.704, 6.928, 24.05], [-7.723, 3.287, 24.009], [-2.634, 1.522, 24.217], [-6.65, -1.882, 24.136], [-4.822, 4.099, 24.046], [-8.596, 0.445, 24.278], [-3.608, -1.342, 24.327], [-7.759, -4.566, 24.326], [-5.778, 0.921, 24.333], [-1.729, 4.722, 24.188], [-6.82, 6.225, 24.15], [-2.637, 9.726, 24.222]]}, "structure_relaxed_in_r2scan": {"lattice_angstrom": [[-2.007, 10.427, 0.0], [-8.027, -6.951, 0.0], [-1.109, -6.347, 43.805]], "species": ["Au", "Au", "Au", "Au", "Sn", "Au", "Au", "Au", "Au", "Au", "Au", "Au", "Au", "Sn", "Sn", "Sn", "Sn", "Au", "Au", "Au", "Au", "Au", "Au", "Au", "Au", "Ge", "Ge", "Ge", "Ge", "Ge", "Ge", "Ge", "Ge", "Ge", "Ge", "Ge", "Ge", "Ge", "Ge", "Ge", "Ge", "Ge", "Ge", "Ge", "Ge", "Ge", "Ge", "Ge", "Ge", "Ge", "Ge", "Ge", "Ge", "Ge", "Ge", "Ge", "Ge", "Ge", "Ge", "Ge", "Ge", "Ge", "Ge", "Ge", "Ge", "Ge", "Ge", "Ge", "Ge", "Ge", "Ge", "Ge", "Ge", "Ge", "Ge", "Ge", "Ge", "Ge", "Ge", "Ge", "Ge", "Ge", "Ge", "Ge", "Ge", "Ge", "Ge", "Ge", "Ge", "Ge", "Ge", "Ge", "Ge", "Ge", "Ge", "Ge", "Ge", "Ge", "Ge", "Ge", "Ge", "Ge", "Ge", "Ge", "Ge", "Ge", "Ge", "Ge", "Ge", "Ge", "Ge", "Ge", "Ge", "Ge", "Ge", "Ge", "Ge", "Ge", "Ge", "Ge", "Ge", "Ge", "Ge", "Ge", "Ge", "Ge", "Ge", "Ge", "Ge", "Ge", "Ge", "Ge", "Ge", "Ge", "Ge", "Ge", "Ge", "Au", "Au", "Sn", "Au", "Au", "Au", "Au", "Sn", "Sn", "Au", "Sn", "Au", "Au", "Au", "Au", "Au", "Au", "Au", "Au", "Sn", "Au", "Au", "Au", "Au", "Au", "Au", "Au", "Au", "Sn", "Sn", "Sn", "Sn", "Au", "Au", "Au", "Au", "Au", "Au", "Au", "Au", "Au", "Au", "Au", "Au", "Au", "Au", "Au", "Au", "Au", "Au", "Au", "Au", "Sn", "Sn", "Sn", "Sn", "Au", "Au", "Au", "Au"], "cartesian_positions_angstrom": [[-3.365, 9.333, -17.338], [-3.118, 1.233, -17.52], [-8.564, 2.748, -17.272], [-8.26, -5.376, -17.228], [-5.198, -0.714, -17.31], [-8.053, 0.069, -16.754], [-8.695, -2.597, -17.31], [-2.951, 6.446, -17.413], [-5.91, 4.882, -17.006], [-6.141, -3.504, -16.747], [-3.334, 3.838, -16.516], [-5.762, 2.041, -16.642], [-3.439, -2.787, -16.538], [-7.918, 4.376, -15.152], [-2.17, 1.405, -14.944], [-2.525, 7.933, -15.017], [-8.001, -1.607, -14.623], [-7.825, -4.329, -14.384], [-7.899, 1.729, -14.447], [-2.787, -1.178, -14.286], [-5.582, 5.518, -14.311], [-2.76, 5.288, -14.218], [-5.243, -2.608, -14.143], [-4.417, 2.764, -14.195], [-5.543, 0.149, -14.272], [-7.992, 2.242, -12.008], [-8.012, -4.628, -11.917], [-5.921, -1.19, -11.947], [-2.041, -1.176, -11.896], [-2.06, 5.742, -11.855], [-5.971, 5.734, -11.882], [-4.032, 2.306, -11.804], [-10.004, 3.436, -11.179], [-8.011, -0.067, -11.14], [-5.978, -3.522, -11.071], [-6.051, 3.432, -11.03], [-1.996, 3.435, -11.028], [-3.988, -0.006, -11.002], [-4.022, 6.948, -11.017], [-10.034, 3.452, -8.676], [-8.03, -0.038, -8.647], [-6.019, -3.492, -8.599], [-6.05, 3.452, -8.58], [-2.006, 3.455, -8.574], [-4.016, 6.946, -8.569], [-4.021, -0.008, -8.555], [-1.993, 8.099, -7.798], [-8.048, 4.616, -7.786], [-1.991, 1.131, -7.787], [-6.04, 1.136, -7.778], [-4.026, 4.613, -7.784], [-8.022, -2.334, -7.781], [-4.019, -2.332, -7.769], [-8.027, -2.317, -5.325], [-2.007, 8.11, -5.325], [-6.02, 1.158, -5.325], [-8.027, 4.634, -5.325], [-2.007, 1.158, -5.325], [-4.013, 4.634, -5.325], [-4.013, -2.317, -5.325], [-6.02, -1.158, -4.506], [-8.027, 2.317, -4.506], [-4.013, 2.317, -4.506], [-6.02, 5.793, -4.506], [-8.027, -4.634, -4.506], [-2.007, 5.793, -4.506], [-2.007, -1.158, -4.506], [-6.02, -1.158, -2.048], [-8.027, 2.317, -2.048], [-4.013, 2.317, -2.048], [-6.02, 5.793, -2.048], [-8.027, -4.634, -2.048], [-2.007, 5.793, -2.048], [-2.007, -1.158, -2.048], [-4.013, 0.0, -1.229], [-6.02, 3.476, -1.229], [-2.007, 3.476, -1.229], [-4.013, 6.951, -1.229], [-6.02, -3.476, -1.229], [-8.027, 0.0, -1.229], [-2.007, 10.427, -1.229], [-4.013, 0.0, 1.229], [-6.02, 3.476, 1.229], [-2.007, 3.476, 1.229], [-4.013, 6.951, 1.229], [-6.02, -3.476, 1.229], [-8.027, 0.0, 1.229], [0.0, 0.0, 1.229], [-2.007, 1.158, 2.048], [-4.013, 4.634, 2.048], [-8.027, -2.317, 2.048], [-2.007, 8.11, 2.048], [-4.013, -2.317, 2.048], [-6.02, 1.158, 2.048], [-8.027, 4.634, 2.048], [-2.007, 1.158, 4.506], [-4.013, 4.634, 4.506], [-8.027, -2.317, 4.506], [-2.007, 8.11, 4.506], [-4.013, -2.317, 4.506], [-6.02, 1.158, 4.506], [-8.027, 4.634, 4.506], [-8.027, -4.634, 5.325], [-2.007, 5.793, 5.325], [-6.02, -1.158, 5.325], [-8.027, 2.317, 5.325], [-2.007, -1.158, 5.325], [-4.013, 2.317, 5.325], [-6.02, 5.793, 5.325], [-6.022, -1.164, 7.768], [-3.992, 2.325, 7.785], [-8.027, -4.634, 7.785], [-1.994, -1.183, 7.779], [-8.036, 2.332, 7.797], [-2.016, 5.787, 7.786], [-5.992, 5.794, 7.796], [-3.997, -0.012, 8.53], [-8.034, -0.005, 8.56], [-6.005, -3.486, 8.576], [-6.003, 3.469, 8.604], [-0.024, 0.008, 8.626], [-1.984, 3.481, 8.643], [-3.991, 6.946, 8.68], [-4.002, 0.005, 10.958], [-8.048, -0.02, 11.004], [-5.987, -3.468, 11.026], [-6.008, 3.484, 11.073], [-0.072, 0.027, 11.106], [-1.982, 3.477, 11.13], [-3.971, 6.967, 11.188], [-6.03, 1.125, 11.731], [-8.042, 4.636, 11.816], [-4.007, -2.28, 11.874], [-7.961, -2.314, 11.909], [-1.926, 8.15, 11.961], [-2.1, 1.177, 11.994], [-4.0, 4.616, 11.967], [-8.299, 4.263, 14.214], [-7.172, -2.122, 14.274], [-5.645, 0.388, 14.26], [-2.906, 1.316, 14.373], [-4.314, -2.137, 14.343], [-9.339, 1.537, 14.357], [-3.75, 4.099, 14.406], [-5.994, 5.588, 14.765], [-1.598, 5.782, 14.918], [-8.465, -4.486, 14.924], [-1.846, -1.169, 15.11], [-7.551, 0.367, 16.3], [-5.363, 2.4, 16.069], [-8.23, 3.026, 16.649], [-5.798, -1.852, 16.762], [-2.624, 2.834, 16.833], [-8.515, -2.175, 17.424], [-0.872, 0.579, 17.099], [-5.212, 7.614, 17.13], [-6.696, -4.525, 17.085], [-3.358, 5.477, 17.081], [-3.704, 0.058, 17.013], [-2.284, 8.164, 17.226], [-6.058, 4.729, 17.403], [-2.66, 9.766, 19.73], [-6.892, 6.634, 19.284], [-2.205, 4.669, 19.564], [-5.863, 1.106, 18.608], [-3.71, 7.074, 19.577], [-7.872, 2.975, 19.405], [-2.95, 1.624, 19.411], [-6.486, -1.397, 19.591], [-4.923, 3.581, 19.729], [-8.767, 0.251, 19.396], [-3.52, -1.085, 19.647], [-8.26, -4.652, 19.392], [-6.982, 4.695, 21.308], [-1.595, 8.418, 22.037], [-5.018, -0.775, 22.047], [-1.564, 3.126, 21.872], [-3.718, 5.108, 21.855], [-6.736, 1.39, 21.455], [-2.189, -0.623, 22.414], [-6.751, -3.388, 21.485], [-4.038, 1.899, 21.989], [-8.539, -1.132, 21.849], [-5.536, 7.252, 21.744], [-9.849, 4.357, 21.953], [-3.451, 7.204, 23.879], [-7.701, 3.097, 23.6], [-2.694, 1.577, 24.422], [-6.689, -1.791, 24.062], [-5.088, 4.092, 23.979], [-8.506, 0.317, 24.401], [-3.873, -2.025, 24.482], [-8.034, -4.288, 24.318], [-5.713, 1.104, 24.26], [-2.001, 4.796, 24.172], [-7.278, 6.029, 23.784], [-2.387, 10.185, 24.528]]}}], "notes_on_the_results": {"notes": ["at hole barriers under 0.02 eV the Fermi level is inside r²SCAN's own valence band, whose holes may hold the barrier up"]}, "run_times": ["structure search with the learned potential PET-MAD, 2 runs (197 atoms): 1,103 to 1,119 s each on 16 vCPUs (AMD EPYC).", "r²SCAN relaxation in our DFT code, 2 runs (197 atoms): 501 to 924 s each on 60 vCPUs (Intel Xeon).", "r²SCAN single point in our DFT code (197 atoms): 1,507 s on 60 vCPUs (Intel Xeon).", "r²SCAN single point in our DFT code (197 atoms): 458 s on 60 vCPUs (Intel Xeon)."]}